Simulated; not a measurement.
{"formula": "VCo5Ir6", "space_group": "Immm", "property": "magnetic ground state among collinear orders", "method": {"name": "r²SCAN", "program": "dft", "known_error": "On metals of V to Ni other than oxides and halides in our tests, it told rightly whether a magnet has a net moment or is an antiferromagnet in 82 of 96, made strong magnets' net moments 14% too large on average, and gave moments to 13 of 22 that have no magnetic order. Its competing phases and elements may have used any of our builds. Put on one zero, their energies agreed within 0.13 meV per atom in nine of ten, but about one magnetic run in fifty ended in another state."}, "notes": ["The moments are spins alone, and a site's is that within a sphere whose radius is about 0.4 of its atom's shortest bond.", "A label such as Co1 counts that element's sites, in the structure's order.", "The values with spin–orbit coupling rest on a further run, with no atom moved and the spins started along c. All the others leave it out.", "r²SCAN puts the magnetic metals Cr, Fe and Co too low in energy beside many of their compounds, so one that has been made can seem unstable, most of all where that element is among its competing phases.", "Plain r²SCAN's moments in the antiferromagnetic metals that we tested were about right where the measured ones are large, but 1 to 2 μB too high where those are about 2 μB or less. Plain r²SCAN also gives moments, small or large, to many metals that have no magnetic order."], "caution": "Some of these results are doubtful; see the notes after them.", "values": {"magnetic_order": "antiferromagnetic", "kind_of_order_is_decided_in_this_method": true, "net_moment_μB_per_formula_unit": 0.0, "site_moments_μB": {"V": [0.25, -0.25], "Co1": [1.94, -1.94], "Co2": [2.14, -2.14], "Co3": [1.6, -1.6], "Ir1": [0.19, -0.19], "Ir2": [0.11, -0.11]}, "with_spin_orbit": {"sizes_of_spin_moments_μB": {"V": 0.28, "Co": {"from": 1.59, "to": 2.11}, "Ir": 0.13}}, "without_it_on_the_same_k_points": {"sizes_of_spin_moments_μB": {"V": 0.28, "Co": {"from": 1.6, "to": 2.14}, "Ir": 0.13}}, "list_of_orders": [{"order": "the ground state's order (spins opposed in none of the Co2–Co3 pairs at 2.65 Å, none of the Co1–Co2 pairs at 2.69 Å and all of the Co2–Co3 pairs at 3.61 Å)", "energy_meV_per_magnetic_atom": -43}, {"order": "spins opposed in none of the Co2–Co3 pairs at 2.65 Å, none of the Co1–Co2 pairs at 2.69 Å and half of the Co2–Co3 pairs at 3.61 Å", "energy_meV_per_magnetic_atom": -24}, {"order": "spins opposed in half of the Co2–Co3 pairs at 2.65 Å, half of the Co1–Co2 pairs at 2.69 Å and none of the Co2–Co3 pairs at 3.61 Å", "energy_meV_per_magnetic_atom": -10.6}, {"order": "parallel spins on Co1, Co2 and Co3 with V opposed", "energy_meV_per_magnetic_atom": 0}, {"order": "spins opposed in all of the Co2–Co3 pairs at 2.65 Å, none of the Co1–Co2 pairs at 2.69 Å and all of the Co2–Co3 pairs at 3.61 Å", "energy_meV_per_magnetic_atom": 10.2}]}, "structure": {"cell": {"a": 3.796, "b": 7.117, "c": 11.377}, "sites": [["V", "2a", 0, 0, 0], ["Co", "2d", 0.5, 0, 0.5], ["Co", "4i", 0, 0, 0.3339], ["Co", "4j", 0.5, 0, 0.1631], ["Ir", "4h", 0, 0.2509, 0.5], ["Ir", "8l", 0, 0.2495, 0.1668]], "relaxed_in": "r²SCAN", "starting_structure": "a calculated one from the Alexandria database"}, "ground_state": {"method": "r²SCAN", "program": "dft", "energy_above_hull_meV_per_atom": 99}, "notes_on_the_results": {"notes": ["By their coarse meshes of k-points, the list's energies can be several meV off.", "Spins are parallel out to 2.72 Å, and opposed in all of the Co2–Co3 pairs at 3.56 Å and in none of the Co3–Co3 pairs at 3.71 Å. The spins form alternating (010) layers, 3.6 Å apart.", "This is the lowest state found from 28 collinear starts. The list's distances and energies, per Co, are from rougher runs with fewer k-points, on the structure relaxed from parallel spins. With the two compared states relaxed and with the full k-points, this state lies 52 meV per Co below the state whose large Co spins are parallel. The list leaves out further states, from −7.9 up."]}}